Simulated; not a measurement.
{"formula": "NaBa4Sb3O12", "space_group": "Im-3m", "property": "the electronic and static permittivities, Born charges and optical vibrations at Γ", "method": {"name": "the dielectric response, starting from the crystal as relaxed in r²SCAN+rVV10", "program": "our DFT code", "run_in": "r²SCAN+rVV10", "as_run": ["Our DFT code calculated the response to a field by perturbation theory in r²SCAN, and the vibrations at Γ from displacements in r²SCAN+rVV10, for the relaxed crystal."], "by_quantity": ["birefringence: r²SCAN, of the electrons alone, at long wavelengths; in size", "electronic permittivity: r²SCAN", "refractive index: r²SCAN, of the electrons alone, at long wavelengths"], "in_general": "Perturbation theory gives the electronic permittivity and, except in most magnets, the Born charges. Where it can't take the ground state's functional, another stands in. Harmonic vibrations give the ions' part. Against measurements, r²SCAN's electronic permittivity was typically 5% off (HSE06's 2%), at worst 31% high or 66% low, and the top frequency 3%. Across 120 crystals, r²SCAN's static permittivity was typically 4% off below 20, and 21% above. Our DFT code gives the electrons' response and force constants. A repeat uses VASP. Our own scripts take slopes where runs give only forces or Berry phases, impose symmetry and sum rules, find the modes, and apply Gonze and Lee's formulas."}, "notes": ["Our DFT code calculated the response to a field by perturbation theory in r²SCAN, and the vibrations at Γ from displacements in r²SCAN+rVV10, for the relaxed crystal."], "structure": {"cell": {"a": 8.267}, "sites": [["Na", "2a", 0, 0, 0], ["Ba", "8c", 0.25, 0.25, 0.25], ["Sb", "6b", 0, 0.5, 0.5], ["O", "12d", 0.25, 0, 0.5], ["O", "12e", 0.2716, 0, 0]], "relaxed_in": "r²SCAN+rVV10", "starting_structure": "a measured one from the Crystallography Open Database"}, "values": {"electronic_permittivity": "3.98 (in r²SCAN)", "static_permittivity": 21.0, "refractive_index": "1.996 (in r²SCAN)", "birefringence": "0 (in r²SCAN)", "lowest_optical_vibration_at_Γ_in_cm⁻¹": 66, "highest_vibration_at_Γ_without_the_longitudinal_shift_in_cm⁻¹": 757, "highest_vibration_at_Γ_with_the_longitudinal_shift_in_cm⁻¹": 781}, "notes_on_the_results": {"notes": ["Electronic permittivity ε∞, with the ions held: 3.98. Well below the gap and above the vibrations, the mean gives a refractive index of 1.996.", "Born charges in e, as means over directions: Na +1.21, Ba +2.75 (principal values +2.35, +2.95 and +2.95), Sb +4.85 (principal values +3.40, +5.57 and +5.57), O1 −2.45 (principal values −3.89, −1.73 and −1.73), O2 −2.01.", "Static permittivity, with the ions free and the cell held: 21.0. Of the 17.0 that the ions add to the mean, 7.74 comes from the vibration at 220 cm⁻¹ (kinetic energy 78% O and 22% Sb), 3.38 from that at 135 cm⁻¹ (54% Ba, 32% Sb and 14% O) and 1.74 from that at 164 cm⁻¹ (64% Sb and 20% O). The lowest vibration that adds 0.1 or more is at 98 cm⁻¹ (87% Ba), and adds 1.74. The polar vibrations' mean frequency, weighted by what each adds and taken over inverse squares, is 166 cm⁻¹.", "Optical vibrations at Γ, without the longitudinal shift, run from 66 to 757 cm⁻¹, and number 57. The lowest one's kinetic energy is 100% Ba, and the highest one's 84% O and 15% Sb. With the field that a long polar wave brings, the highest frequency in any direction is 781 cm⁻¹."]}, "run_times": {"this_calculation": ["Our DFT code, r²SCAN+rVV10 finite-difference Γ-point phonons with their ground state (20 atoms, 4×4×4 k-mesh): 8.2 min on 16 vCPUs (Intel Xeon).", "Our DFT code, r²SCAN DFPT permittivity and Born charges with their ground state (20 atoms, 4×4×4 k-mesh, 4×4×4 k-mesh for the field's response in a reduced basis): 68 s on 16 vCPUs (Intel Xeon).", "Together these used 2.5 vCPU-hours."]}}